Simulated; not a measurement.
{"formula": "Pd8Ag", "space_group": "I4/mmm", "property": "magnetic ground state among collinear orders", "method": {"name": "r²SCAN", "program": "dft", "known_error": "On metals with no moment on V to Ni or in an f shell in our tests, it told rightly whether a magnet has a net moment or is an antiferromagnet in 4 of 7, gave moments to 7 of 18 that have no magnetic order, and made weak magnets' moments several times too large. Its competing phases and elements may have used any of our builds. Put on one zero, their energies agreed within 0.13 meV per atom in nine of ten, but about one magnetic run in fifty ended in another state."}, "notes": ["The moments are spins alone, and a site's is that within a sphere whose radius is about 0.4 of its atom's shortest bond.", "A label such as Pd1 counts that element's sites, in the structure's order."], "caution": "Some of these results are doubtful; see the notes after them.", "structure": {"cell": {"a": 8.336, "c": 3.933}, "sites": [["Pd", "8h", 0.3324, 0.3324, 0], ["Pd", "8i", 0.334, 0, 0], ["Ag", "2a", 0, 0, 0]], "relaxed_in": "r²SCAN", "starting_structure": "a calculated one from the Alexandria database"}, "values": {"magnetic_order": "ferromagnetic", "kind_of_order_is_decided_in_this_method": false, "net_moment_μB_per_formula_unit": 1.85, "magnetisation_T": 0.16, "site_moments_μB": {"Pd1": 0.24, "Pd2": 0.25}, "spin_polarisation_at_fermi_level_percent": -25, "list_of_orders": [{"order": "parallel spins", "energy_meV_per_magnetic_atom": 0}, {"order": "no moments", "energy_meV_per_magnetic_atom": 2.0}]}, "ground_state": {"method": "r²SCAN", "program": "dft", "energy_above_hull_meV_per_atom": 13}, "notes_on_the_results": {"notes": ["By their coarse meshes of k-points, the list's energies can be several meV off.", "The polarisation is averaged over about 0.1 eV, and is negative since it favours the minority spin.", "The magnetic order is undecided, since the lowest states are too close to rank with confidence. One of them has no moments, and the values are for another. DFT often gives a metal weak moments that the real one lacks, so this one's may not be real.", "This is the lowest state found from 31 collinear starts. The list's distances and energies, per Pd, are from rougher runs with fewer k-points, on the structure relaxed from parallel spins. With the full k-points, and relaxed only where that promised a gain, the best other state lies 1.0 meV per Pd higher."]}}